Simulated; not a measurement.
{"formula": "Sc4RuInGa2", "space_group": "R-3m", "property": "relaxed structure and formation energy", "method": {"name": "r²SCAN", "program": "dft", "known_error": "On alloys and other crystals with few anions or none in our tests, it missed measured formation enthalpies by 0.05 eV per atom and volumes by 1.5% on average. Its competing phases and elements may have used any of our builds. Put on one zero, their energies agreed within 0.13 meV per atom in nine of ten, but about one magnetic run in fifty ended in another state."}, "notes": ["A learned potential took the relaxation's first steps, and DFT finished it. No distortion of lower symmetry was looked for, except any that an order of spins or orbitals brings, so the crystal may be unstable against one.", "The hull is built from a list of measured and predicted phases of these elements, in the same method. Most of those were relaxed by a learned potential and then loosely by DFT, which in a few left the potential's cell as it was.", "In our tests the cohesive energies of 22 transition metals missed by 0.4 eV per atom on average, and a compound carries its elements' errors in proportion.", "The states at the Fermi level are averaged over about 0.1 eV.", "A label such as Sc1 counts that element's sites, in the structure's order.", "Our list of phases has no other structure of this formula, so none was compared."], "structure": {"cell": {"a": 4.752, "c": 23.169}, "sites": [["Sc", "6c", 0, 0, 0.1174], ["Sc", "6c", 0, 0, 0.3702], ["Ru", "3a", 0, 0, 0], ["In", "3b", 0, 0, 0.5], ["Ga", "6c", 0, 0, 0.2499]], "relaxed_in": "r²SCAN", "before_relaxation": {"source": "a calculated one from the Alexandria database", "space_group": "R-3m", "cell": {"a": 4.773, "c": 23.297}, "sites": [["Sc", "6c", 0, 0, 0.1174], ["Sc", "6c", 0, 0, 0.3701], ["Ru", "3a", 0, 0, 0], ["In", "3b", 0, 0, 0.5], ["Ga", "6c", 0, 0, 0.2497]]}}, "values": {"formation_energy_eV_per_atom": -0.612, "energy_above_hull_meV_per_atom": 57, "cohesive_energy_eV_per_atom": 4.42, "band_gap_eV": 0.0, "states_at_fermi_level_per_eV_per_atom": 0.4, "unenhanced_sommerfeld_coefficient_mJ_per_K2_per_mol_of_atoms": 0.94, "density_g_per_cm3": 5.88, "volume_Å3_per_atom": 18.88, "magnetic_order": "none", "dimensions_of_bonding": 3, "is_polar": false, "nearest_neighbours_Å": {"Sc–Ru": 2.72, "Sc–Ga": 2.79, "Sc–In": 2.97}, "neighbours": {"Sc1": "1 Ru at 2.72 Å, 4 Ga (3 at 2.85 and 1 at 3.07 Å), 3 In at 2.97 Å and 6 Sc (3 at 3.32 and 3 at 3.57 Å)", "Sc2": "4 Ga (1 at 2.79 and 3 at 2.95 Å), 3 Ru at 2.87 Å, 1 In at 3.01 Å and 6 Sc (3 at 3.23 and 3 at 3.32 Å)", "Ru": "8 Sc (2 at 2.72 and 6 at 2.87 Å) [cube]", "In": "8 Sc (6 at 2.97 and 2 at 3.01 Å) and 6 Ga at 3.35 Å", "Ga": "8 Sc at 2.79 to 3.07 Å, 3 In at 3.35 Å and 3 Ru at 3.36 Å"}, "lowest_mixture_of_other_formulas": [{"formula": "ScGa", "space_group": "Cmcm", "share_of_atoms": 0.5, "formation_energy_eV_per_atom": -0.683, "structure_is_from": "the Materials Project"}, {"formula": "Sc2RuIn", "space_group": "P4/mmm", "share_of_atoms": 0.5, "formation_energy_eV_per_atom": -0.655}], "energy_above_that_mixture_meV_per_atom": 57}, "notes_on_the_results": {"notes": ["The formation energy is relative to hcp Sc (ferromagnetic in r²SCAN, unlike the real metal; the moments lower that metal by about 40 meV per Sc atom), hcp Ru, tetragonal In and α-Ga.", "No lower state came from starting with parallel or opposed spins."]}, "run_times": {"relaxation_and_ground_state": ["The learned potential PET-MAD, first guess at the structure, which DFT may not use (8 atoms): 11 s on 4 vCPUs (Intel Xeon).", "r²SCAN single point, 6 runs (8 atoms): from 8 s (256 k-points, light settings) to 23 s (784 k-points) on 4 vCPUs (AMD EPYC), summing to 93 s.", "r²SCAN single point, 3 runs (16 atoms, 128 k-points, spin-polarised, light settings): 11 to 19 s each on 16 vCPUs (AMD EPYC), summing to 46 s.", "r²SCAN relaxation (8 atoms, 256 k-points, 6 steps): 20 s on 4 vCPUs (AMD EPYC).", "r²SCAN single point with band energies (8 atoms, 320 k-points, bands at 154 k-points): 8 s on 16 vCPUs (AMD EPYC).", "Together these used 23 vCPU-minutes."]}}